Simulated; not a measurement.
{"material": "amorphous Si₉₄Sr₆ oxynitride with 67% N", "nominal_atomic_percent": {"N": 39.69, "O": 19.55, "Si": 38.32, "Sr": 2.45}, "how_its_cells_were_made": "The learned potential PET-MAD-S 1.6 cooled 6 melts of about 101 atoms (starting temperature 3700 to 4300 K) at 82 to 95 K/ps, with its pressure corrected to DFT's, to 45% of their starting temperature, and then to 300 K in a few ps. VASP, in r²SCAN+rVV10 without spin, then relaxed each glass's atoms and volume at 0 K. Springs kept the hot anions from pairing. So fast a quench leaves more disorder than a real glass has, and the composition may really crystallise or unmix.", "cell": "Number 5 of 6. One cell's values scatter about the glass's.", "atoms_in_the_cell": {"N": 40, "O": 20, "Si": 39, "Sr": 2}, "structure": {"method": "A learned potential's quench, last relaxed in r²SCAN+rVV10 by our DFT code.", "cubic_cell_side_angstrom": 11.017, "positions_angstrom": {"N": [[4.04, 4.82, 10.39], [7.85, 7.36, 2.1], [2.73, 2.4, 7.16], [7.17, 3.18, 6.48], [5.75, 9.29, 7.79], [1.71, 2.98, 10.15], [4.04, 1.97, 0.1], [10.81, 7.61, 0.28], [9.99, 5.15, 2.5], [8.4, 5.64, 4.26], [6.74, 5.87, 6.5], [1.4, 4.64, 6.03], [7.42, 1.12, 4.48], [2.11, 6.98, 9.92], [10.09, 7.99, 2.87], [8.91, 7.33, 9.22], [9.48, 5.16, 7.15], [8.56, 0.95, 1.42], [7.84, 4.7, 8.99], [2.05, 7.55, 2.13], [8.7, 9.38, 0.5], [1.28, 0.35, 8.45], [10.15, 3.46, 5.03], [5.79, 4.36, 4.34], [10.97, 2.75, 1.61], [4.0, 5.22, 2.06], [4.95, 1.87, 5.41], [3.14, 9.29, 8.97], [0.19, 3.1, 7.82], [1.31, 7.23, 5.06], [10.1, 0.73, 3.87], [6.07, 0.06, 0.47], [1.28, 5.27, 0.83], [5.76, 6.74, 3.67], [4.47, 4.37, 6.81], [1.53, 4.9, 3.22], [3.6, 10.8, 6.73], [4.5, 6.73, 8.44], [3.47, 10.14, 1.5], [10.82, 5.26, 9.6]], "O": [[5.88, 9.12, 2.25], [2.37, 4.82, 8.39], [5.62, 10.2, 5.06], [8.75, 3.42, 0.16], [8.51, 3.04, 2.86], [7.05, 0.47, 7.1], [0.76, 1.31, 5.87], [1.58, 9.29, 6.61], [6.58, 2.47, 10.1], [0.9, 9.69, 1.99], [6.46, 4.63, 0.53], [5.44, 6.97, 0.83], [5.28, 0.65, 9.01], [7.74, 10.79, 9.56], [8.27, 9.97, 3.18], [5.22, 0.6, 2.93], [3.96, 8.28, 6.03], [9.34, 1.4, 6.4], [2.56, 9.43, 4.11], [3.45, 5.7, 4.7]], "Si": [[5.04, 5.38, 0.67], [10.78, 4.2, 6.49], [9.32, 2.54, 1.43], [8.59, 0.6, 3.2], [7.77, 1.55, 6.13], [0.78, 6.33, 10.6], [1.12, 1.66, 7.46], [5.61, 3.43, 5.73], [7.38, 3.82, 10.43], [2.49, 9.24, 2.45], [10.38, 1.73, 5.13], [4.82, 9.66, 6.33], [7.78, 10.88, 0.23], [3.26, 3.28, 10.57], [9.25, 4.19, 3.75], [5.24, 5.8, 7.26], [4.63, 5.42, 3.63], [1.77, 5.68, 4.71], [9.12, 6.51, 2.91], [0.77, 3.92, 9.19], [9.37, 8.12, 10.55], [5.44, 1.35, 10.5], [0.44, 8.1, 1.8], [4.43, 8.46, 8.54], [5.07, 10.47, 1.75], [2.73, 4.09, 6.95], [2.34, 5.84, 2.02], [9.34, 5.74, 8.84], [3.78, 1.36, 6.47], [0.39, 4.32, 1.98], [2.37, 8.41, 5.43], [8.71, 8.83, 2.15], [3.19, 5.94, 9.37], [7.84, 4.59, 7.26], [5.8, 0.66, 4.39], [2.29, 10.18, 7.85], [6.52, 10.78, 8.44], [6.16, 7.54, 2.2], [6.78, 5.76, 4.7]], "Sr": [[10.73, 9.54, 4.89], [1.72, 0.58, 0.15]]}}, "density": {"method": "The volume that VASP's r²SCAN+rVV10 gave after the learned potential's quench.", "known_error": "It was 4% from the measured density (root mean square) in 45 oxide glasses and dense films.", "g_per_cm3": 2.67}, "thermal_conductivity": {"method": "Calculated by the harmonic theory of Allen and Feldman, in r²SCAN+rVV10 without spin, by our plane-wave PAW DFT code. That relaxed the cell's atoms again at its volume, to 0.003 eV/Å, and found its force constants by perturbation theory, at 500 eV and Γ. They were interpolated to 4×4×4 wavevectors, with the long-ranged forces of the Born charges. A mode's diffusivity sums its couplings to the others by the heat flux, and we gave that sum's delta function a Gaussian's standard deviation of 1.7 meV, which is four spacings of the lower half of the modes. The modes have Bose–Einstein statistics, and the structure is frozen at every temperature. Anharmonicity, the long free paths of sound waves, any electrons' heat and a film's interfaces are left out.", "known_error": "It usually reads low, and it failed its check on films. For about 55 bulk oxide glasses at room temperature, it gave a median 0.8 of the measured value, and 0.65 to 1.1 for eight in ten. About a quarter of those were measured as diffusivities, which we multiplied by our own heat capacities. For 19 oxide and nitride films the median was 0.8 too, but that range was 0.5 to 1.6, and it predicted the changes between one laboratory's films no better than assuming none. In–Zn and In–Ga–Zn oxides read 0.45 to 0.75, and no oxide of Hf or Zr could be checked. Other temperatures are nearly unchecked, and the cold values can be much lower still, as Si₃N₄'s was at 100 K.", "at_300_k_w_per_m_k": 0.981, "along_x_y_and_z_at_300_k_w_per_m_k": [1.02, 1.01, 0.915], "by_temperature_w_per_m_k": {"100 K": 0.386, "150 K": 0.602, "200 K": 0.765, "250 K": 0.888, "300 K": 0.981, "400 K": 1.11, "500 K": 1.19, "600 K": 1.24}}, "dielectric_response": {"method": "Perturbation theory in r²SCAN+rVV10 by our DFT code, on a shifted 2×2×2 mesh, with the ions' part from the harmonic modes at Γ. One soft mode can dominate that part in a cell.", "known_error": "These weren't themselves checked against measurements. In 356 oxide cells both constants were a median 2% above those of a method in VASP, whose static constant erred by about 25% against measured oxides. That one was 1.6 to 1.8 times too high for five of nine films with much La or Zr, and only 0.4 to 0.6 of the four highest measured constants, those of Nb₂O₅, SrTa₂O₆, LaLuO₃ and a bismuth borate.", "electronic_dielectric_constant": 3.22, "static_dielectric_constant": 6.9, "mean_born_charges_e": {"N": -2.19, "O": -1.9, "Si": 3.09, "Sr": 2.51}}, "run_times": ["r²SCAN+rVV10 relaxation, perturbation theory with a field and Allen–Feldman sums in our DFT code (101 atoms): 423 s on 16 vCPUs (AMD EPYC)."]}